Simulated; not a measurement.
{"formula": "La8Ga2Sb", "space_group": "C2/m", "property": "relaxed structure and formation energy", "method": {"name": "r²SCAN", "program": "dft", "known_error": "On alloys and other crystals with few anions or none in our tests, it missed measured formation enthalpies by 0.05 eV per atom and volumes by 1.5% on average. Its competing phases and elements may have used any of our builds. Put on one zero, their energies agreed within 0.13 meV per atom in nine of ten, but about one magnetic run in fifty ended in another state."}, "notes": ["The values with spin–orbit coupling rest on a further run, with no atom moved. All the others leave it out.", "The hull is built from a list of measured and predicted phases of these elements, in the same method. Most of those were relaxed by a learned potential and then loosely by DFT, which in a few left the potential's cell as it was.", "The states at the Fermi level are averaged over about 0.1 eV.", "A label such as La1 counts that element's sites, in the structure's order.", "The formation energy is relative to double hcp La, α-Ga and rhombohedral Sb.", "Our list of phases has no other structure of this formula, so none was compared."], "values": {"formation_energy_eV_per_atom": -0.494, "energy_above_hull_meV_per_atom": 77, "cohesive_energy_eV_per_atom": 4.1, "band_gap_eV": 0.0, "states_at_fermi_level_per_eV_per_atom": 0.96, "unenhanced_sommerfeld_coefficient_mJ_per_K2_per_mol_of_atoms": 2.26, "density_g_per_cm3": 6.66, "volume_Å3_per_atom": 31.11, "magnetic_order": "none", "formation_energy_with_spin_orbit_eV_per_atom": -0.493, "band_gap_with_spin_orbit_eV": 0.0, "states_at_fermi_level_with_spin_orbit_per_eV_per_atom": 0.96, "dimensions_of_bonding": 3, "is_polar": false, "nearest_neighbours_Å": {"La–Ga": 3.13, "La–La": 3.19, "La–Sb": 3.33}, "neighbours": {"La1": "8 La (2 at 3.19 and 6 at 3.73 to 3.93 Å), 3 Ga (2 at 3.32 and 1 at 3.56 Å) and 1 Sb at 3.46 Å", "La2": "3 Ga (1 at 3.17 and 2 at 3.50 Å), 8 La (2 at 3.22 and 6 at 3.63 to 3.81 Å) and 1 Sb at 3.33 Å [distorted cuboctahedron]", "La3": "3 Ga (2 at 3.17 and 1 at 3.28 Å), 8 La (2 at 3.19 and 6 at 3.73 to 4.03 Å) and 2 Sb at 3.84 Å", "La4": "1 Ga at 3.13 Å, 9 La (2 at 3.22 and 7 at 3.73 to 4.03 Å) and 2 Sb at 3.63 Å [distorted cuboctahedron]", "Ga": "10 La at 3.13 to 3.56 Å", "Sb": "12 La at 3.33 to 3.84 Å [cuboctahedron]"}, "lowest_mixture_of_other_formulas": [{"formula": "La3Ga", "space_group": "P2_1/c", "share_of_atoms": 0.727, "formation_energy_eV_per_atom": -0.38, "structure_is_from": "our own calculations"}, {"formula": "La2Sb", "space_group": "I4/mmm", "share_of_atoms": 0.273, "formation_energy_eV_per_atom": -1.083, "structure_is_from": "the Materials Project"}], "energy_above_that_mixture_meV_per_atom": 77}, "structure": {"cell": {"a": 17.944, "b": 4.917, "c": 8.317, "beta": 111.14}, "sites": [["La", "4i", 0.1103, 0, 0.437], ["La", "4i", 0.1705, 0, 0.9262], ["La", "4i", 0.3361, 0, 0.7412], ["La", "4i", 0.4444, 0, 0.2584], ["Ga", "4i", 0.2826, 0, 0.3207], ["Sb", "2a", 0, 0, 0]], "relaxed_in": "r²SCAN", "before_relaxation": {"source": "a calculated one from the Alexandria database", "space_group": "C2/m", "cell": {"a": 17.86, "b": 4.961, "c": 8.259, "beta": 110.99}, "sites": [["La", "4i", 0.1088, 0, 0.4399], ["La", "4i", 0.1717, 0, 0.927], ["La", "4i", 0.3369, 0, 0.7459], ["La", "4i", 0.447, 0, 0.258], ["Ga", "4i", 0.2832, 0, 0.3234], ["Sb", "2a", 0, 0, 0]]}}, "notes_on_the_results": {"notes": ["DFT reaches this structure both by itself and after a learned potential has taken the relaxation's first steps. No distortion of lower symmetry was looked for, except any that an order of spins or orbitals brings, so the crystal may be unstable against one.", "No lower state came from starting with parallel or opposed spins. The relaxation ended with a net 0.23 μB in its cell of 11 atoms, which counts as only a trace, so the final run had no spin."]}, "run_times": {"relaxation_and_ground_state": ["The learned potential PET-MAD, first guess at the structure, which DFT may not use (11 atoms): 11 s on 4 vCPUs (Intel Xeon).", "r²SCAN single point, 3 runs (11 atoms): from 22 s (120 k-points, light settings) to 35 s (24 k-points, spin-polarised) on 4 vCPUs (AMD EPYC), summing to 89 s.", "r²SCAN single point, 18 runs (11 atoms): from 14 s (288 k-points) to 39 s (120 k-points, spin-polarised, light settings) on 16 vCPUs (AMD EPYC), summing to 7.0 min.", "r²SCAN relaxation, 3 runs (11 atoms, spin-polarised): from 40 s (48 k-points, 7 steps) to 1.7 min (135 k-points, 8 steps) on 16 vCPUs (AMD EPYC), summing to 4.1 min.", "r²SCAN single point with band energies (11 atoms, 135 k-points, bands at 204 k-points): 23 s on 16 vCPUs (AMD EPYC).", "r²SCAN single point with density of states (11 atoms, 72 k-points, 576-point k-mesh for the density of states): 18 s on 16 vCPUs (AMD EPYC).", "r²SCAN+SOC single point with density of states (11 atoms, 72 k-points, 576-point k-mesh for the density of states): 94 s on 16 vCPUs (AMD EPYC).", "Together these used 3.7 vCPU-hours."]}}